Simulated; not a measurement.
{"formula": "Ba3GeSe4", "space_group": "Pm", "property": "band gap", "method": {"name": "HSE06, without phonons or spin–orbit coupling, but for the values that name the coupling", "program": "dft", "known_error": "In our tests on 150 semiconductors to which it gave 1 to 4 eV, HSE06 missed the measured gap by 0.3 eV on average, and was up to about 1 eV too narrow in ionic ones."}, "notes": ["HSE06's band edges were sought on its k-mesh, at points where the ground state's bands lie at or near their edges, and where its own levels pointed to a narrower gap. So a place that symmetry doesn't fix is usually taken from those bands, and is only rough.", "The change that spin–orbit coupling makes to the gap is from HSE06 made self-consistent with it.", "In our tests on 16 gaps under 4 eV, HSE06 with the coupling was 0.2 eV narrower than measured on average, and it can be 1 eV narrower in an ionic crystal.", "Coordinates of k are in the reciprocal axes of the conventional cell."], "structure": {"cell": {"a": 4.621, "b": 4.576, "c": 12.586, "beta": 95.28}, "sites": [["Ba", "1a", 0, 0, 0], ["Ba", "1a", 0.1408, 0, 0.546], ["Ba", "1b", 0.5699, 0.5, 0.2705], ["Ge", "1b", 0.4637, 0.5, 0.7827], ["Se", "1a", 0.0655, 0, 0.2566], ["Se", "1a", 0.7411, 0, 0.7574], ["Se", "1b", 0.5001, 0.5, 0.9887], ["Se", "1b", 0.6296, 0.5, 0.5172]], "relaxed_in": "r²SCAN+rVV10", "starting_structure": "a calculated one from the Open Quantum Materials Database"}, "values": {"band_gap_eV": 1.56, "gap_type": "indirect", "valence_top_at": "Γ", "conduction_bottom_at": "near k = (0.5, 0.1, −0.5)", "least_direct_gap_eV": 1.59, "least_direct_gap_at": "near k = (0.49, 0.09, −0.53)", "band_gap_with_spin_orbit_eV": 1.39, "least_direct_gap_with_spin_orbit_eV": 1.48}, "ground_state": {"method": "r²SCAN+rVV10", "program": "dft", "energy_above_hull_meV_per_atom": 123, "band_gap_eV": 1.11, "magnetic_order": "none"}, "run_times": {"this_property": ["HSE06 single point with band energies, 2 runs (8 atoms): 17 s (18 k-points, bands at 9 k-points) and 23 s (60 k-points, bands at 7 k-points) on 16 vCPUs (AMD EPYC).", "r²SCAN+SOC single point with band energies (8 atoms, 30 k-points, with a search for the band edges over many further k-points): 33 s on 16 vCPUs (AMD EPYC).", "HSE06+SOC single point with band energies (8 atoms, 18 k-points, bands at 4 k-points): 1.7 min on 16 vCPUs (AMD EPYC).", "r²SCAN single point, 2 runs (8 atoms): 8 s (40 k-points) and 23 s (168 k-points) on 4 vCPUs (AMD EPYC).", "r²SCAN single point with band energies, 5 runs (8 atoms, 40 k-points): from 12 s (bands at 15 k-points) to 29 s (bands at 97 k-points) on 4 vCPUs (AMD EPYC), summing to 90 s.", "Together these used 54 vCPU-minutes."]}}